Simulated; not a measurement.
{"formula": "HfTi3Cu2", "space_group": "P4mm", "property": "plasma frequency and Fermi velocity", "method": {"name": "r²SCAN", "program": "The DFT code and BoltzTraP2 26.3.1", "known_error": "In our tests on 28 metals, its plasma frequencies missed the measured ones by 13% in the median and were mostly too high, most of all in the magnets Fe and FeSn, at 1.7 and 2.6 times the measured."}, "notes": ["BoltzTraP2 interpolated the bands from 480 irreducible k-points. The sums over the Fermi surface are at 300 K, without spin–orbit coupling. The plasma frequency is Drude's, unscreened. All electrons are taken to have one mean free path λ, which isn't calculated. Correlations that make electrons heavier are left out."], "values": {"plasma_frequency_eV": 3.16, "rms_fermi_velocity_1e5_m_per_s": 3.55, "resistivity_times_mean_free_path_1e-16_ohm_m2": 19.0, "lowest_plasma_frequency_eV": 2.42, "highest_plasma_frequency_eV": 3.47, "resistivity_times_mean_free_path_along_best_axis_1e-16_ohm_m2": 15.5, "resistivity_times_mean_free_path_along_worst_axis_1e-16_ohm_m2": 34.8}, "structure": {"cell": {"a": 3.002, "c": 10.66}, "sites": [["Hf", "1a", 0, 0, 0], ["Ti", "1a", 0, 0, 0.3281], ["Ti", "1b", 0.5, 0.5, 0.4986], ["Ti", "1b", 0.5, 0.5, 0.8091], ["Cu", "1a", 0, 0, 0.6528], ["Cu", "1b", 0.5, 0.5, 0.1798]], "relaxed_in": "r²SCAN", "starting_structure": "a calculated one from the Open Quantum Materials Database"}, "ground_state": {"method": "r²SCAN", "program": "dft", "energy_above_hull_meV_per_atom": 14, "magnetic_order": "none"}, "notes_on_the_results": {"notes": ["The plasma frequency is 3.47 eV in the ab plane and 2.42 along c, with a root mean square of 3.16. On their own k-mesh, these sums have 0.49 states per eV and atom at the Fermi level.", "The resistivity times λ is 15.5 × 10⁻¹⁶ Ω m² in the ab plane and 34.8 along c, with a harmonic mean of 19.0."]}, "run_times": {"this_property": ["r²SCAN single point with band energies, 4 runs (6 atoms, 486 k-points): from 19 s (bands at 84 k-points) to 31 s (bands at 320 k-points) on 4 vCPUs (AMD EPYC), summing to 98 s.", "r²SCAN single point with band energies (6 atoms, 486 k-points, bands at 480 k-points): 16 s on 16 vCPUs (AMD EPYC).", "BoltzTraP2, band interpolation and Boltzmann transport, 3 runs (6 atoms, 6 bands): from 3 s (84 irreducible k-points) to 7 s (480 irreducible k-points) on 4 vCPUs (Intel Xeon), summing to 13 s.", "Together these used 12 vCPU-minutes."]}}